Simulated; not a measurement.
{"formula": "MgNbPd6", "space_group": "P4/mmm", "property": "orbital make-up of the electronic states", "method": {"name": "r²SCAN, with Löwdin's projections of the states", "program": "our DFT code", "known_error": "In our tests on 61 crystals, our DFT code and VASP agreed within 0.05 eV on a centre and 1 point on a share nine times in ten, but another choice of orbitals often changes a share by 10 to 60% of itself, and typically moves a centre by 0.1 eV, or by 0.3 for an early metal's d and 0.7 for a metal's p."}, "notes": ["Our DFT code projects the states on free atoms' orbitals, made orthogonal by Löwdin's method, and our own script averages over energy, so counts and shares are approximate.", "A shell's centre is the mean energy of the middle 80% of its filled states, over all its element's atoms, and its marks are the means around their 10% and 90% points. Its count includes its share of the bonds, so a formally empty shell has one too.", "Energies are from the Fermi level, and states are counted down to −12 eV, or −17 for Nb 4d. A shell may have gaps between its marks, so its centre is a mean and needn't be a level. Weight in a distant band can pull a mark far out, and the centre too.", "Densities of states are of both spins, and are converged to about 5%, except beside narrow peaks and in dips. Those at the Fermi level are averaged over about 0.1 eV, so beside a steep edge they take in its tail.", "The rest of the states lies in shells that aren't named, such as most elements' outer s, or in no orbital, as between the atoms. Most metals' empty p shells aren't projected on, so their neighbours' counts and shares take in part of that weight."], "structure": {"cell": {"a": 3.944, "c": 7.827}, "sites": [["Mg", "1a", 0, 0, 0], ["Nb", "1b", 0, 0, 0.5], ["Pd", "1c", 0.5, 0.5, 0], ["Pd", "1d", 0.5, 0.5, 0.5], ["Pd", "4i", 0, 0.5, 0.2564]], "relaxed_in": "r²SCAN", "starting_structure": "a calculated one from the Open Quantum Materials Database"}, "values": {"filled_shells": {"Nb 4d": {"electrons_per_atom": 3.9, "centre_eV": -3.16, "lower_mark_eV": -5.2, "upper_mark_eV": -0.5}, "Pd 4d": {"electrons_per_atom": 9.3, "centre_eV": -2.89, "lower_mark_eV": -4.8, "upper_mark_eV": -0.9}}, "states_at_the_fermi_level_per_eV_per_atom": 0.36, "mean_states_per_eV_per_atom_in_ranges_from_the_fermi_level": {"−1.5 to 0 eV": 1.04, "−0.3 to 0 eV": 0.66, "0 to 0.3 eV": 0.18, "0 to 1.5 eV": 0.49}, "shares_at_the_fermi_level_percent": {"Pd 4d": 61, "Nb 4d": 16, "the rest": 23}, "states_at_the_fermi_level_per_eV_per_atom_of_its_element": {"Nb 4d": 0.47, "Pd 4d": 0.29}}, "ground_state": {"method": "r²SCAN", "program": "our DFT code", "energy_above_hull_meV_per_atom": 0, "magnetic_order": "none"}, "notes_on_the_results": {"notes": ["Within 1.5 eV of the Fermi level the density of states, per eV and atom and averaged over about 0.1 eV, is highest (1.65) at the lower end of that range. Within 1.5 eV of the Fermi level it is lowest (0.10) at +0.40 eV."]}, "run_times": {"this_property": ["Our DFT code, r²SCAN single point with density of states (8 atoms, 405 k-points, 2,601-point k-mesh for the density of states): 13 s on 16 vCPUs (AMD EPYC)."]}}